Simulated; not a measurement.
{"formula": "Rb2TlNpF8", "space_group": "I-4m2", "property": "magnetic ground state among collinear orders", "method": {"name": "r²SCAN+U (U = 1 eV on Np)", "program": "dft", "known_error": "Our tests don't give its error for the magnetic order of a compound of Np or Pu, and it can choose the wrong order, or give one to a crystal that really has none."}, "notes": ["The moments are spins alone, and a site's is that within a sphere whose radius is about 0.4 of its atom's shortest bond.", "The values with spin–orbit coupling rest on a further run, with no atom moved and the spins started along c. All the others leave it out. A small change in an actinide's spin doesn't show that the coupling matters little.", "The moments on neptunium are the spins alone, without the orbital moment, which opposes the spin and is usually as large or larger. The real moments on neptunium, and their order, may be quite different, or they may vanish."], "caution": "Some of these results are doubtful; see the notes after them.", "structure": {"cell": {"a": 6.163, "c": 12.03}, "sites": [["Rb", "2a", 0, 0, 0], ["Rb", "2c", 0, 0.5, 0.25], ["Tl", "2b", 0, 0, 0.5], ["Np", "2d", 0, 0.5, 0.75], ["F", "16j", 0.2056, 0.2936, 0.6452]], "relaxed_in": "r²SCAN+U (U = 1 eV on Np)", "starting_structure": "a calculated one from the Alexandria database"}, "values": {"magnetic_order": "ferromagnetic", "kind_of_order_is_decided_in_this_method": false, "net_moment_μB_per_formula_unit": 2.0, "magnetisation_T": 0.1, "site_moments_μB": {"Np": 1.82}, "with_spin_orbit": {"sizes_of_spin_moments_μB": {"Np": 1.7}, "net_spin_moment_μB_per_formula_unit": 1.88}, "without_it_on_the_same_k_points": {"sizes_of_spin_moments_μB": {"Np": 1.82}, "net_spin_moment_μB_per_formula_unit": 2.0}, "list_of_orders": [{"order": "parallel spins", "energy_meV_per_magnetic_atom": 0}, {"order": "spins opposed in none of the Np–Np pairs at 6.16 Å and all at 7.43 Å", "energy_meV_per_magnetic_atom": 0.0}, {"order": "spins opposed in half of the Np–Np pairs at 6.16 Å and half at 7.43 Å", "energy_meV_per_magnetic_atom": 0.1}, {"order": "spins opposed in all of the Np–Np pairs at 6.16 Å and half at 7.43 Å", "energy_meV_per_magnetic_atom": 0.2}]}, "ground_state": {"method": "r²SCAN+U", "program": "dft", "energy_above_hull_meV_per_atom": 61}, "notes_on_the_results": {"notes": ["By their coarse meshes of k-points, the list's energies can be several meV off.", "The lowest orders that were compared lie within 1 meV per magnetic atom of each other, so in this method the crystal would order only below about 10 K, if at all, unless other pairs of spins couple more strongly.", "The magnetic order is undecided, since the lowest states are too close to rank with confidence. One of them has opposed spins and no net moment, and the values are for another.", "This is the lowest state found from five collinear starts. The list's distances and energies, per Np, are from rougher runs with fewer k-points, on the structure relaxed from parallel spins. With the full k-points, and relaxed only where that promised a gain, the best other state lies within 0.1 meV per Np of it. The gap depends on the order: in r²SCAN+U and on the same k-points, another state, with opposed spins and no net moment, has a gap that is 0.10 eV wider. The list leaves out the state without moments, which lies at +1625.", "The electrons with a U may settle in several states, and this is the lowest that a search found in this cell."]}}